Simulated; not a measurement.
{"formula": "TiFeCoZn", "space_group": "P-4m2", "property": "relaxed structure and formation energy", "method": {"name": "r²SCAN", "program": "dft", "known_error": "On magnetic metals in our tests, it missed measured formation enthalpies by 0.08 eV per atom and volumes by 2% on average. Its competing phases and elements may have used any of our builds. Put on one zero, their energies agreed within 0.13 meV per atom in nine of ten, but about one magnetic run in fifty ended in another state."}, "notes": ["A learned potential took the relaxation's first steps, and DFT finished it. No distortion of lower symmetry was looked for, except any that an order of spins or orbitals brings, so the crystal may be unstable against one.", "The hull is built from a list of measured and predicted phases of these elements, in the same method. Most of those were relaxed by a learned potential and then loosely by DFT, which in a few left the potential's cell as it was.", "In our tests the cohesive energies of 22 transition metals missed by 0.4 eV per atom on average, and a compound carries its elements' errors in proportion.", "The states at the Fermi level are averaged over about 0.1 eV.", "A label such as Ti1 counts that element's sites, in the structure's order.", "Our list of phases has no other structure of this formula, so none was compared.", "r²SCAN puts the magnetic metals Cr, Fe and Co too low in energy beside many of their compounds, so one that has been made can seem unstable, most of all where that element is among its competing phases. In our tests, the formation energies of CoSb, Co₂P, Zr₂Co, HfCo₂, FeGe, FeSi and Cr₃Si lay about 0.1 to 0.2 eV per atom above measured ones, but those of Pt's alloys with Cr or Fe (CrPt₃, FePt, FePt₃ and Fe₃Pt) lay about as far below.", "r²SCAN can give a metal moments that are too large, or that the real one lacks, and can choose the wrong order."], "caution": "Some of these results are doubtful; see the notes after them.", "structure": {"cell": {"a": 4.246, "c": 11.225}, "sites": [["Ti", "1a", 0, 0, 0], ["Ti", "1d", 0, 0, 0.5], ["Ti", "2f", 0.5, 0.5, 0.2474], ["Fe", "2g", 0, 0.5, 0.1224], ["Fe", "2g", 0, 0.5, 0.6215], ["Co", "2g", 0, 0.5, 0.3769], ["Co", "2g", 0, 0.5, 0.8769], ["Zn", "1b", 0.5, 0.5, 0], ["Zn", "1c", 0.5, 0.5, 0.5], ["Zn", "2e", 0, 0, 0.2502]], "relaxed_in": "r²SCAN", "before_relaxation": {"source": "a calculated one from the Open Quantum Materials Database", "space_group": "F-43m", "cell": {"a": 5.806}, "sites": [["Ti", "4a", 0, 0, 0], ["Fe", "4c", 0.25, 0.25, 0.25], ["Co", "4d", 0.75, 0.75, 0.75], ["Zn", "4b", 0.5, 0.5, 0.5]]}}, "values": {"formation_energy_eV_per_atom": -0.097, "energy_above_hull_meV_per_atom": 181, "cohesive_energy_eV_per_atom": 3.98, "band_gap_eV": 0.0, "states_at_fermi_level_per_eV_per_atom": 0.62, "unenhanced_sommerfeld_coefficient_mJ_per_K2_per_mol_of_atoms": 1.47, "density_g_per_cm3": 7.48, "volume_Å3_per_atom": 12.65, "magnetic_order": "ferrimagnetic", "kind_of_order_is_decided_in_this_method": false, "net_moment_μB_per_formula_unit": 0.22, "dimensions_of_bonding": 3, "is_polar": false, "nearest_neighbours_Å": {"Fe–Zn": 2.52, "Ti–Fe": 2.52, "Co–Zn": 2.53, "Ti–Co": 2.53}, "neighbours": {"Ti1 and Ti2": "4 Fe at 2.52 to 2.53 Å, 4 Co at 2.53 Å and 6 Zn at 2.80 to 3.00 Å", "Ti3": "4 Co (2 at 2.54 and 2 at 2.57 Å), 4 Fe (2 at 2.55 and 2 at 2.58 Å) and 6 Zn (1 at 2.78, 1 at 2.84 and 4 at 3.00 Å)", "Fe1": "4 Ti (2 at 2.53 and 2 at 2.55 Å), 4 Zn (2 at 2.53 and 2 at 2.56 Å) and 2 Co at 2.76 and 2.86 Å", "Fe2": "4 Ti (2 at 2.52 and 2 at 2.58 Å), 4 Zn (2 at 2.52 and 2 at 2.57 Å) and 6 Co (1 at 2.74, 1 at 2.87 and 4 at 3.00 Å)", "Co1": "4 Ti (2 at 2.53 and 2 at 2.57 Å), 4 Zn (2 at 2.53 and 2 at 2.56 Å) and 6 Fe (1 at 2.74, 1 at 2.86 and 4 at 3.00 Å)", "Co2": "4 Ti (2 at 2.53 and 2 at 2.54 Å), 4 Zn (2 at 2.53 and 2 at 2.56 Å) and 2 Fe at 2.76 and 2.87 Å", "Zn1 and Zn2": "4 Fe at 2.52 to 2.53 Å, 4 Co at 2.53 Å and 6 Ti at 2.78 to 3.00 Å", "Zn3": "4 Co at 2.56 Å, 4 Fe (2 at 2.56 and 2 at 2.57 Å) and 6 Ti (1 at 2.80, 1 at 2.81 and 4 at 3.00 Å)"}, "lowest_mixture_of_other_formulas": [{"formula": "TiZn2", "space_group": "P6_3/mmc", "share_of_atoms": 0.375, "formation_energy_eV_per_atom": -0.29, "structure_is_from": "the Materials Project"}, {"formula": "Fe9Co7", "space_group": "Pm-3m", "share_of_atoms": 0.348, "formation_energy_eV_per_atom": -0.205, "structure_is_from": "the Materials Project"}, {"formula": "TiCo", "space_group": "Pm-3m", "share_of_atoms": 0.196, "formation_energy_eV_per_atom": -0.408, "structure_is_from": "the Materials Project"}, {"formula": "TiFe2", "space_group": "Fd-3m", "share_of_atoms": 0.082, "formation_energy_eV_per_atom": -0.218, "structure_is_by_analogy": true}], "energy_above_that_mixture_meV_per_atom": 181}, "notes_on_the_results": {"notes": ["Another order lies about as low in the rougher runs, and the net moment is small, so the kind of order isn't decided.", "The crystal's structure is within 0.1 Å of space group I-4m2.", "The crystal's relaxation began in space group F-43m with 4 atoms in the primitive cell, and didn't keep that symmetry.", "The formation energy is relative to ω-Ti (lower in r²SCAN than its usual form), ferromagnetic bcc Fe, ferromagnetic fcc Co (lower in r²SCAN than its usual form) and hcp Zn.", "The TiFe₂ in the mixture lies 7 meV per atom below a measured form, which is in space group P6_3/mmc (COD 1539904).", "Against the structure on which the magnetic orders were first compared, the lowest one's relaxation strains the crystal by up to 3.4% and shifts atoms by up to 0.04 Å."]}, "run_times": {"relaxation_and_ground_state": ["The learned potential PET-OMat, first guess at the structure, which DFT may not use (4 atoms): 7 s on 4 vCPUs (Intel Xeon).", "r²SCAN single point, 7 runs (spin-polarised): from 12 s (4 atoms, 1,024 k-points, light settings) to 1.9 min (8 atoms, 512 k-points, light settings) on 4 vCPUs, summing to 3.9 min.", "r²SCAN relaxation (4 atoms, 9×9×9 k-mesh, spin-polarised, 5 steps): 15 s on 4 vCPUs (Intel Xeon).", "r²SCAN relaxation, 4 runs (spin-polarised): from 14 s (4 atoms, 16×16×16 k-mesh, 4 steps) to 2.0 min (16 atoms, 196 k-points, 12 steps) on 16 vCPUs (Intel Xeon), summing to 3.2 min.", "r²SCAN single point, 5 runs (light settings): from 5 s (4 atoms, 1,024 k-points) to 49 s (16 atoms, 256 k-points, spin-polarised) on 4 vCPUs, summing to 2.5 min.", "r²SCAN single point, 3 runs (spin-polarised): from 34 s (8 atoms, 2,048 k-points) to 86 s (16 atoms, 1,024 k-points) on 16 vCPUs (Intel Xeon), summing to 2.6 min.", "r²SCAN relaxation (4 atoms, 9×9×9 k-mesh, spin-polarised, 7 steps): 53 s on 4 vCPUs (AMD EPYC).", "r²SCAN relaxation (4 atoms, 16×16×16 k-mesh, spin-polarised, 5 steps): 1.9 min on 16 vCPUs (Intel Xeon).", "r²SCAN single point with band energies (16 atoms, 1,024 k-points, bands at 121 k-points, spin-polarised): 84 s on 16 vCPUs (Intel Xeon).", "Together these used 2.9 vCPU-hours."]}}